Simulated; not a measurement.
{"formula": "CaAu2", "space_group": "P6/mmm", "property": "band gap", "method": {"name": "HSE06, without phonons or spin–orbit coupling", "program": "dft", "known_error": "In our tests HSE06 closed several narrow gaps, of up to 0.3 eV, and an optical one of 0.75 eV. A zero can also be false where the real crystal has a lower symmetry."}, "values": {"band_gap_eV": 0.0, "band_gap_with_spin_orbit_eV": null}, "structure": {"cell": {"a": 4.694, "c": 3.551}, "sites": [["Ca", "1a", 0, 0, 0], ["Au", "2d", "1/3", "2/3", 0.5]], "relaxed_in": "r²SCAN", "starting_structure": "a calculated one from the Alexandria database"}, "ground_state": {"method": "r²SCAN", "program": "dft", "energy_above_hull_meV_per_atom": 17, "band_gap_eV": 0.0, "band_gap_with_spin_orbit_eV": 0.0, "magnetic_order": "none"}, "notes_on_the_results": {"notes": ["HSE06 with spin–orbit coupling wasn't run, since so plain a metal would have no gap with it either.", "The remaining notes are on the crystal's structure and ground state.", "The crystal lies 17 meV per atom above another structure of this formula, a measured one (COD 1510368) in space group Imma."]}, "run_times": {"this_property": ["HSE06 single point with band energies (3 atoms, 288 k-points, bands at 4 k-points): 14 s on 16 vCPUs (AMD EPYC)."]}}